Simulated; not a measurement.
{"material": "Ce(001) on Sr-ended SrHfO₃(101) (orthorhombic perovskite structure)", "family": "metal films on oxides and halides", "design": {"metal": "Ce(001)", "substrate": "SrHfO3(101):Sr"}, "method": "The DFT code. r²SCAN+rVV10 with PAW at 450 eV, with spin where the film is Fe, Co, Ni or Cr. A film of four planes (six for Ga, Sb and Bi) is strained to share a cell with the ceramic's slab, usually of up to 140 atoms. PET-MAD picks the best of 16 placings, and DFT relaxes the ceramic's upper half and the film's two nearest planes, with the rest of the film rigid. Barriers use the bulk's HSE06 band edges. Each material's crystal, surface energy and band edges were calculated once beforehand, and aren't among a design's timed runs.", "check_against_measurements": {"summary": "The work of adhesion was compared with published wetting, mostly read at second hand (Harding 1970, Ogino 1973, Li 1992, Gladkikh 2015, and others). Nearly all is of liquid drops, whose works were divided by 0.78, the median ratio of the liquids' measured tensions to the calculated surface energies. On 46 pairs, changes were 0.73 J/m² off, against 0.84 for predicting none, but changes of substrate alone were no better than predicting none, and Fe, Co and Ni on silica came out about 1 J/m² too low. So the least change is supported only for a change of metal. A single contact angle, fitted to all pairs, does better, at 0.60. Pairs that reacted in the laboratory were left out, though some are allowed here, such as Ti on MgO. The angle was not scored, and the height and the barrier are unchecked. Three pairs that were found later, on Y₂O₃ and BaTiO₃, were missed by 0.4 to 0.6 J/m², and leave those figures nearly as they are. Only 16 of the listed crystals were compared, so the rest are unchecked, as are films of Sb, Bi and compounds.", "properties": {"work of adhesion": {"bar": "missed, with an error in a change of 0.73 J/m² where at most 0.45 was allowed, and 73% of signs right where 80% were needed", "least_change_taken_as_resolved": "0.8 J/m²"}}, "failed": {"a work of adhesion's change between two substrates": "an error in a change of 0.68 J/m², against a bar of 0.45 and 0.60 for predicting no change"}}, "no_result": "A structure did not settle.", "run_times": ["search of a film's placings with PET-MAD (172 atoms): 475 s on 16 vCPUs (AMD EPYC).", "r²SCAN+rVV10 relaxation of a slab, 8 runs (52 to 172 atoms): 3,449 to 7,794 s each on 16 vCPUs (AMD EPYC, Intel Xeon).", "r²SCAN+rVV10 relaxation of a slab (120 atoms): 89 s on 16 vCPUs (AMD EPYC)."]}